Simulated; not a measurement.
{"formula": "C8H14O10S2", "space_group": "P2_1", "property": "spin–orbit splittings at the band edges", "method": {"name": "r²SCAN with spin–orbit coupling", "program": "dft", "known_error": "In our tests on 11 semiconductors with no atom heavier than tellurium, r²SCAN's split-off energies were typically 5% under the measured ones (in Carrier and Wei, arXiv:cond-mat/0403409), while its gaps are usually too narrow, and its spin splittings have had only one test against measurement (Sakano et al., arXiv:1205.3005)."}, "notes": ["The bands, and so the gap, were made self-consistent with spin–orbit coupling, with no atom moved.", "Coordinates of k are in the reciprocal axes of the conventional cell.", "The remaining notes are on the crystal's structure and ground state.", "In a crystal of molecules, the gap in r²SCAN+rVV10 was typically 35 to 45% narrower than by G₀W₀ in our tests."], "structure": {"cell": {"a": 10.111, "b": 5.165, "c": 11.933, "beta": 93.94}, "sites": [["C", "2a", 0.1245, 0, 0.065], ["C", "2a", 0.1378, 0.4143, 0.3643], ["C", "2a", 0.1603, 0.7751, 0.1431], ["C", "2a", 0.2612, 0.6488, 0.7926], ["C", "2a", 0.2776, 0.5627, 0.9137], ["C", "2a", 0.3019, 0.7916, 0.9937], ["C", "2a", 0.3035, 0.7156, 0.1177], ["C", "2a", 0.315, 0.9647, 0.5642], ["H", "2a", 0.0779, 0.2957, 0.4166], ["H", "2a", 0.0934, 0.6144, 0.1189], ["H", "2a", 0.1549, 0.3126, 0.2867], ["H", "2a", 0.1857, 0.4628, 0.931], ["H", "2a", 0.2314, 0.4693, 0.4084], ["H", "2a", 0.1724, 0.7661, 0.7769], ["H", "2a", 0.2212, 0.8618, 0.5659], ["H", "2a", 0.2599, 0.4797, 0.738], ["H", "2a", 0.3065, 0.1631, 0.5935], ["H", "2a", 0.3315, 0.5131, 0.1307], ["H", "2a", 0.3512, 0.9608, 0.4803], ["H", "2a", 0.3934, 0.8898, 0.9757], ["H", "2a", 0.4172, 0.7985, 0.2517], ["H", "2a", 0.4565, 0.4289, 0.8886], ["O", "2a", 0.0455, 0.1705, 0.0785], ["O", "2a", 0.0386, 0.8552, 0.428], ["O", "2a", 0.0705, 0.1365, 0.7377], ["O", "2a", 0.148, 0.8514, 0.2569], ["O", "2a", 0.1973, 0.9858, 0.9767], ["O", "2a", 0.3827, 0.3859, 0.934], ["O", "2a", 0.3761, 0.8117, 0.7716], ["O", "2a", 0.3916, 0.8827, 0.1807], ["O", "2a", 0.4473, 0.4619, 0.3337], ["O", "2a", 0.4465, 0.5425, 0.6155], ["S", "2a", 0.048, 0.6957, 0.3306], ["S", "2a", 0.4348, 0.8064, 0.6527]], "relaxed_in": "r²SCAN+rVV10", "starting_structure": "a measured one from the Crystallography Open Database"}, "values": {"r²SCAN_gap_without_the_coupling_eV": 4.95, "r²SCAN_gap_with_the_coupling_eV": 4.95, "valence_top_at": "zone-boundary point k = (0.5, 0, 0)", "conduction_bottom_at": "near k = (0.5, 0.42, −0.5)", "valence_spin_splitting_meV": 0, "valence_spin_splitting_coefficient_α_eV_Å": "under 0.05", "conduction_spin_splitting_meV": 0}, "ground_state": {"method": "r²SCAN+rVV10", "program": "dft", "energy_above_hull_meV_per_atom": 223, "magnetic_order": "none"}, "notes_on_the_results": {"notes": ["Without the coupling, neither edge is a threefold level that lies clear of the other bands, so no split-off energy is given.", "Spins at the valence edge: the band's two branches lie within 1 meV of each other. Near the zone-boundary point k = (0.5, 0, 0) they have no splitting that is linear in k, or one with a coefficient under 0.05 eV Å.", "Spins at the conduction edge: the band's two branches lie within 1 meV of each other. The edge lies 0.101 Å⁻¹ from the zone-boundary point k = (0.5, 0.5, −0.5), where time reversal makes them meet, and 18 meV lower than the band there. That is more than the splitting, so the edge has been moved by something else, and no linear coefficient describes it."]}, "run_times": {"this_property": ["r²SCAN single point, 2 runs (68 atoms): 6 s (16 k-points) and 39 s (72 k-points) on 16 vCPUs.", "r²SCAN single point with band energies, 3 runs (68 atoms, 16 k-points): from 11 s (bands at 15 k-points) to 65 s (bands at 56 k-points) on 16 vCPUs, summing to 1.8 min.", "r²SCAN+SOC single point with band energies (68 atoms, 16 k-points, with a search for the band edges over many further k-points): 5.1 min on 16 vCPUs (Intel Xeon).", "Together these used 2.0 vCPU-hours."]}}